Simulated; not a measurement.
{"formula": "ScNbO4", "space_group": "Pnc2", "property": "Seebeck coefficient against doping and temperature", "of": {"carriers": "electrons"}, "method": {"name": "Boltzmann equation at a constant relaxation time, on r²SCAN's bands with spin–orbit coupling", "program": "The DFT code and BoltzTraP2 26.3.1", "known_error": "In our only tests with gaps over 1 eV in r²SCAN, on three oxides and TiCoSb, whose gaps reach 2.2 eV, it fell short of all 14 measured coefficients, typically by a third."}, "notes": ["BoltzTraP2 interpolated the bands from 202 k-points that symmetry leaves distinct, and misses further points near the edges by about 1 meV.", "Each mass is that of one parabolic band with as many electrons and the same conductivity or Seebeck coefficient.", "The values without an axis are for grains of all orientations side by side.", "While one sign of carrier conducts, the coefficient depends on how the relaxation time changes with energy, and not on its length. The second set of values has scattering in proportion to the density of states, which in doped crystals missed measurements by more, nearly always falling short, and sometimes had the wrong sign.", "Doping only moves the Fermi level in the static crystal's bands, which is crude at 10²¹ per cm³. Phonon drag and polarons are left out, and whether the crystal can be so doped or so heated isn't calculated.", "The remaining notes are on the crystal's structure and ground state.", "In a wide-gap oxide of Ti, V, Nb, Ta, Mo or W, the gap in r²SCAN is typically 0 to 15% below the measured edge of absorption, by our tests."], "caution": "Some of these results are doubtful; see the notes after them.", "values": {"net_doping_per_cm3": [1e+18, 1e+19, 1e+20, 1e+21], "seebeck_coefficient_microvolt_per_K": {"300 K": [-686, -489, -296, -135], "600 K": [-789, -591, -394, -204], "900 K": [-830, -632, -434, -237]}, "seebeck_coefficient_with_scattering_by_density_of_states_microvolt_per_K": {"300 K": [-597, -399, -209, -60], "600 K": [-706, -508, -311, -130], "900 K": [-767, -568, -371, -180]}, "seebeck_coefficient_by_axis_microvolt_per_K": {"a": {"300 K": [-714, -516, -321, -145], "600 K": [-801, -602, -404, -211], "900 K": [-837, -638, -440, -243]}, "b": {"300 K": [-700, -503, -310, -148], "600 K": [-804, -605, -408, -217], "900 K": [-841, -642, -444, -247]}, "c": {"300 K": [-667, -469, -277, -121], "600 K": [-772, -574, -377, -190], "900 K": [-817, -618, -420, -225]}}, "conductivity_over_relaxation_time_1e18_per_ohm_m_s": {"300 K": [0.011, 0.11, 1.1, 9.9], "600 K": [0.0083, 0.083, 0.82, 7.6], "900 K": [0.0062, 0.062, 0.62, 5.8]}, "conductivity_over_relaxation_time_by_axis_1e18_per_ohm_m_s": {"a": {"300 K": [0.0067, 0.067, 0.69, 7.4], "600 K": [0.0061, 0.061, 0.61, 5.8], "900 K": [0.0048, 0.048, 0.47, 4.5]}, "b": {"300 K": [0.009, 0.09, 0.91, 9.2], "600 K": [0.0079, 0.079, 0.79, 7.6], "900 K": [0.0063, 0.063, 0.63, 6.0]}, "c": {"300 K": [0.016, 0.16, 1.6, 13], "600 K": [0.011, 0.11, 1.1, 9.5], "900 K": [0.0076, 0.076, 0.75, 6.9]}}, "fermi_level_above_the_conduction_band_bottom_eV": {"300 K": [-0.13, -0.07, -0.01, 0.08], "600 K": [-0.34, -0.22, -0.1, 0.03], "900 K": [-0.58, -0.4, -0.22, -0.03]}, "conductivity_mass_in_electron_masses": {"300 K": [2.6, 2.7, 2.7, 2.8], "600 K": [3.4, 3.4, 3.4, 3.7], "900 K": [4.5, 4.5, 4.6, 4.9]}, "seebeck_mass_in_electron_masses": {"300 K": [4.5, 4.5, 4.6, 5.3], "600 K": [4.9, 4.9, 5.0, 5.0], "900 K": [4.5, 4.5, 4.5, 4.4]}, "highest_power_factor_over_relaxation_time_1e10_W_per_m_K2_s": {"300 K": 18, "600 K": 32, "900 K": 33}, "doping_at_that_power_factor_per_cm3": {"300 K": 1e+21, "600 K": 1e+21, "900 K": 1e+21}, "seebeck_coefficient_at_that_power_factor_microvolt_per_K": {"300 K": -135, "600 K": -204, "900 K": -237}, "gap_of_these_bands_eV": 3.81}, "structure": {"cell": {"a": 5.104, "b": 4.813, "c": 5.705}, "sites": [["Sc", "2a", 0, 0, 0], ["Nb", "2b", 0.5, 0, 0.3667], ["O", "4c", 0.189, 0.2115, 0.2853], ["O", "4c", 0.337, 0.7397, 0.5658]], "relaxed_in": "r²SCAN", "starting_structure": "a calculated one from the Alexandria database"}, "ground_state": {"method": "r²SCAN", "program": "dft", "energy_above_hull_meV_per_atom": 14, "magnetic_order": "none"}, "notes_on_the_results": {"notes": ["The bands have a gap of 3.81 eV, against a gap of 3.82 eV without spin–orbit coupling.", "Within 0.3 eV of their bottom, the conduction bands have minima at Γ (one valley), at a point near k = (0.26, 0.5, 0.5) (2 valleys, in one spin–orbit branch, 0.03 eV higher), at a point near k = (0.26, 0.5, 0.5) (2 valleys, in one spin–orbit branch, 0.06 eV higher), at Γ (one valley, 0.08 eV higher) and further off at other points. Here k is in the reciprocal axes of the conventional cell. Valleys with a barrier of under 15 meV between them count as one. Where the coupling parts the spins, a valley that is named for a point may lie beside it.", "The highest power factor is sought among the dopings of 10¹⁷ to 10²¹ per cm³ that give the coefficient the carriers' own sign, and leave the Fermi level within 0.5 eV of the gap. At 300, 600 and 900 K it is still rising at one of those limits.", "The remaining notes are on the crystal's structure and ground state.", "The crystal lies 14 meV per atom above another structure of this formula, one from the Materials Project in space group P2/c."]}, "run_times": {"this_property": ["r²SCAN+SOC single point with band energies, 2 runs (12 atoms, 72 k-points): 17 s (bands at 63 k-points) and 40 s (bands at 167 k-points) on 16 vCPUs (AMD EPYC).", "BoltzTraP2, band interpolation and Boltzmann transport (12 atoms, 28 bands, 202 irreducible k-points): 11 s on 4 vCPUs (AMD EPYC).", "BoltzTraP2, band interpolation and search for valleys (12 atoms, 28 bands, 202 irreducible k-points): 2 s on 4 vCPUs (AMD EPYC).", "Together these used 16 vCPU-minutes."]}}